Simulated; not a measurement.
{"formula": "Ca2SnSe3", "space_group": "Immm", "property": "surface energy and band edges", "of": {"face": "(0 0 1)", "termination": "half a plane of SnSe, with CaSe at 2.13 Å beneath it as cut"}, "method": {"name": "r²SCAN+rVV10 on a slab, with HSE06 for the band edges that are marked so", "program": "dft", "known_error": "In our tests on ten faces, ionisation energies were on average 0.4 eV off in HSE06 and 0.8 in r²SCAN, and up to 1.1 and 1.7 too low (MgO), and seven faces' affinities 0.3 and 0.4 eV off on average, and up to 0.9 and 1.2; the surface energy is untested."}, "notes": ["The band edges are the crystal's own, and leave out the face's states in the gap.", "The cut leaves half of one plane on each side, and a face that ends in a whole plane can have very different values.", "The cut breaks 8.0 Ca–Se (2.97 Å) and 8.0 Sn–Se (3.02 Å) bonds per nm², for the two new faces together.", "The slab is bare and stoichiometric. A learned potential (PET-OMat) chose its cut and starting positions, from which r²SCAN+rVV10 relaxed it, with its middle held. A reconstruction may have been missed.", "The values leave out spin–orbit coupling.", "The remaining notes are on the crystal's structure and ground state.", "The gap in r²SCAN+rVV10 is typically 20 to 30% too narrow, by our tests."], "caution": "Some of these results are doubtful; see the notes after them.", "structure": {"cell": {"a": 4.2, "b": 5.942, "c": 12.692}, "sites": [["Ca", "4i", 0, 0, 0.3346], ["Sn", "2a", 0, 0, 0], ["Se", "2d", 0.5, 0, 0.5], ["Se", "4j", 0.5, 0, 0.1707]], "relaxed_in": "r²SCAN+rVV10", "starting_structure": "a calculated one from the Alexandria database", "slab": {"atoms": 36, "thickness_A": 19.0, "surface_cell": {"a": 5.94, "b": 8.4, "gamma": 90.0}}}, "values": {"surface_energy_J_per_m2": 0.59, "ionisation_energy_eV": 4.96, "electron_affinity_eV": 3.52, "ionisation_energy_hse06_eV": 5.08, "electron_affinity_hse06_eV": 3.4, "gap_at_face_eV": 1.1, "filled_surface_states_above_valence_top_eV": 0.34, "tensile_surface_stress_averaged_over_directions_N_per_m": 0.3, "outer_atoms_move_out_from_slab_middle_A": {"Sn": -0.28, "Se": -0.12}}, "ground_state": {"method": "r²SCAN+rVV10", "program": "dft", "energy_above_hull_meV_per_atom": 39, "magnetic_order": "none"}, "notes_on_the_results": {"notes": ["The final run, on a finer mesh than the relaxation's, leaves forces of up to 0.17 eV/Å, so the moves are rough."]}, "run_times": {"this_property": ["The learned potential PET-OMat, first guess at the structure, which DFT may not use (6 atoms): 8 s on 4 vCPUs (Intel Xeon).", "The learned potential PET-OMat, screening and relaxations of candidate slabs, 3 runs (at most 128 atoms): from 25 s (1 face) to 2.6 min (14 faces) on 16 vCPUs, summing to 3.5 min.", "r²SCAN+rVV10 relaxation in a fixed cell, 6 runs (cell with vacuum): from 17 s (24 atoms, 6 k-points, 5 steps) to 45 s (48 atoms, 6 k-points, 5 steps) on 16 vCPUs (AMD EPYC), summing to 2.7 min.", "r²SCAN+rVV10 single point, 7 runs (cell with vacuum): from 10 s (30 atoms, 9 k-points) to 52 s (36 atoms, 12 k-points) on 16 vCPUs, summing to 3.6 min.", "r²SCAN+rVV10 single point, 5 runs: from 9 s (6 atoms, 144 k-points) to 39 s (24 atoms, 12 k-points, cell with vacuum) on 4 vCPUs, summing to 1.8 min.", "r²SCAN+rVV10 single point with band energies, 3 runs (cell with vacuum): from 45 s (36 atoms, 12 k-points, bands at 22 k-points) to 2.4 min (48 atoms, 9 k-points, bands at 20 k-points) on 16 vCPUs, summing to 4.0 min.", "r²SCAN+rVV10 single point with band energies, 2 runs (6 atoms, bands at 1 k-point): 9 s (48 k-points) and 11 s (135 k-points) on 4 vCPUs (Intel Xeon).", "HSE06 single point with band energies (6 atoms, 135 k-points, bands at 6 k-points): 27 s on 16 vCPUs (AMD EPYC).", "HSE06 single point, 3 runs (cell with vacuum): from 63 s (24 atoms, 6 k-points) to 78 s (30 atoms, 9 k-points) on 16 vCPUs, summing to 3.5 min.", "Together these used 4.9 vCPU-hours.", "These runs were for 3 cuts of its faces together."]}}